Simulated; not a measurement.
{"formula": "As2Se3", "space_group": "P-31c", "property": "orbital make-up of the electronic states", "method": {"name": "r²SCAN+rVV10, with Löwdin's projections of the states", "program": "our DFT code", "known_error": "In our tests on 61 crystals, our DFT code and VASP agreed within 0.05 eV on a centre and 1 point on a share nine times in ten, but another choice of orbitals often changes a share by 10 to 60% of itself, and typically moves a centre by 0.1 eV, or by 0.3 for an early metal's d and 0.7 for a metal's p."}, "notes": ["Our DFT code projects the states on free atoms' orbitals, made orthogonal by Löwdin's method, and our own script averages over energy, so counts and shares are approximate.", "A shell's centre is the mean energy of the middle 80% of its filled states, over all its element's atoms, and its marks are the means around their 10% and 90% points. Its count includes its share of the bonds, so a formally empty shell has one too.", "Energies are from the Fermi level, and states are counted down to −17 eV. A shell may have gaps between its marks, so its centre is a mean and needn't be a level. Weight in a distant band can pull a mark far out, and the centre too.", "Densities of states are of both spins, and are converged to about 5%, except beside narrow peaks and in dips. Those at the Fermi level are averaged over about 0.1 eV, so beside a steep edge they take in its tail.", "The rest of the states lies in shells that aren't named, such as most elements' outer s, or in no orbital, as between the atoms.", "These states are calculated without spin–orbit coupling, which would split Se 4p."], "caution": "The crystal's structure or ground state is in some doubt; see the notes after the results.", "values": {"filled_shells": {"As 4s": {"electrons_per_atom": 1.9, "centre_eV": -10.76, "lower_mark_eV": -15.2, "upper_mark_eV": -2.4}, "As 4p": {"electrons_per_atom": 2.7, "centre_eV": null, "lower_mark_eV": null, "upper_mark_eV": -2.4}, "Se 4p": {"electrons_per_atom": 4.3, "centre_eV": -3.2, "lower_mark_eV": -7.1, "upper_mark_eV": -1.1}}, "states_at_the_fermi_level_per_eV_per_atom": 0.025, "mean_states_per_eV_per_atom_in_ranges_from_the_fermi_level": {"−1.5 to 0 eV": 0.41, "−0.3 to 0 eV": 0.037, "0 to 0.3 eV": 0.039, "0 to 1.5 eV": 0.35}, "shares_at_the_fermi_level_percent": {"Se 4p": 52, "As 4p": 29, "As 4s": 13, "the rest": 6}, "states_at_the_fermi_level_per_eV_per_atom_of_its_element": {"As 4s": 0.008, "As 4p": 0.018, "Se 4p": 0.021}}, "structure": {"cell": {"a": 6.544, "c": 13.084}, "sites": [["As", "2b", 0, 0, 0], ["As", "2c", "1/3", "2/3", 0.25], ["As", "4f", "1/3", "2/3", 0.4983], ["Se", "12i", 0.0201, 0.341, 0.1216]], "relaxed_in": "r²SCAN+rVV10", "starting_structure": "a calculated one from the Open Quantum Materials Database"}, "ground_state": {"method": "r²SCAN+rVV10", "program": "our DFT code", "energy_above_hull_meV_per_atom": 120, "magnetic_order": "none"}, "notes_on_the_results": {"notes": ["Part of As 4p lies far down, among the s bands, which pull its lower mark down to −12.0 eV, and can pull its centre too, which comes out at −5.04 eV, so neither is given as a value.", "Within 1.5 eV of the Fermi level the density of states, per eV and atom and averaged over about 0.1 eV, is highest (0.99) at the lower end of that range. Within 1.5 eV of the Fermi level it is lowest (0.021) at +0.05 eV.", "The remaining notes are on the crystal's structure and ground state.", "The crystal lies 120 meV per atom above another structure of this formula, a measured one (COD 9011471) in space group P2_1/c, whose strongest bonds, judged by their lengths, form layers."]}, "run_times": {"this_property": ["Our DFT code, r²SCAN+rVV10 single point with density of states (20 atoms, 108 k-points, 720-point k-mesh for the density of states): 44 s on 16 vCPUs (AMD EPYC)."]}}